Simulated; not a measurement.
{"formula": "La2CuZnAs2O2", "space_group": "P-4m2", "property": "lattice thermal conductivity", "of": {"temperature_K": 600}, "method": {"name": "the phonons' Boltzmann equation with three-phonon, four-phonon and isotope scattering but none by electrons, and wave-like tunnelling between branches, on forces from r²SCAN", "program": "The DFT code, phono3py 4.13 and FourPhonon 1.3, with our own scripts for the force constants", "known_error": "In our test on six metals, against the lattice's part in published calculations that have the electrons' scattering, three came within 15% and three were about 2 to 4 times too high, and four carbides and nitrides that we checked for their high values were 4 to 9 times too high."}, "notes": ["The crystal is taken as perfectly ordered, and any mixing of its elements on one kind of site, as in a solid solution, would usually lower the conductivity, and greatly if their masses differ widely.", "The conductivity is a mean over directions, for the perfect lattice as it is at 0 K, whether or not that survives to this temperature.", "The force constants were fitted to the forces in 140 randomly displaced supercells, without the long-range forces of Born charges, which need a gap.", "In r²SCAN the crystal has no gap, or one of under 0.1 eV. Heat that electrons carry, which is most of a good metal's, is left out, and so is their scattering of phonons. In our test, InAs, InSb and black phosphorus, whose calculated gaps are under 0.1 eV, came within 13% of their measured conductivities. Cu, TiC and θ-TaN came within 15% of the lattice's part in published calculations that have that scattering, but W was 4 times as high. Al was about 2 to 3.5 times as high as published even without it. TiN, HfN, TaC and NbC, which were checked for their high values, were 4 to 9 times as high as published lattice parts.", "The strongest bonds set the cubic forces' share, which says little of a loosely held atom.", "The carriers' medians are weighted by the heat that each mode carries, and that of the free path needn't be the product of the other two. These medians follow whichever modes still carry the heat, so more scattering can raise them.", "The carriers' speed along a direction is only its part that way, and the figures that name no direction are of the mean.", "Branches are counted from the lowest at each wavevector.", "The phonons' mesh has 1,183 wavevectors, and a listed mode's share of the heat is that of all its equivalent wavevectors together. The modes nearest Γ also stand for the longer waves that the mesh misses, so their shares, and those of the lowest frequencies, depend on the mesh. The four-phonon rates are sampled at random, so the lifetime and share of a mode that is scattered mostly that way can be far off.", "Tunnelling between branches is in the conductivity, and is left out of the shares of the heat and of the medians.", "The heat capacity and the diffusivity too are the vibrations' alone.", "The supercells' electrons are smeared by 0.2 eV, which weakens any anomaly that comes from the Fermi surface.", "Wavevectors q are in the reciprocal axes of the conventional cell.", "The remaining notes are on the crystal's structure and ground state.", "r²SCAN binds monovalent Cu in oxides too weakly against divalent Cu and the metal, by about 0.1 eV for each Cu atom in our test against measurement. So it makes Cu₂O unstable against CuO and Cu, though the real one is stable."], "caution": "Some of these results are doubtful; see the notes after them.", "values": {"conductivity_W_per_m_K": 2.3, "conductivity_by_axis_W_per_m_K": {"a": 3.1, "b": 3.1, "c": 0.85}, "isotopically_pure_conductivity_W_per_m_K": 2.4, "conductivity_in_100_nm_grains_W_per_m_K": 1.9, "conductivity_by_axis_within_one_100_nm_grain_W_per_m_K": {"a": 2.6, "b": 2.6, "c": 0.63}, "frequency_below_which_heat_is_carried_in_100_nm_grains_cm-1": {"50%": 78, "90%": 391}, "percent_of_heat_by_the_lowest_three_branches_in_100_nm_grains": 46, "lattice_thermal_diffusivity_mm2_per_s": 1.1, "isochoric_heat_capacity_MJ_per_m3_K": 2.17, "heat_carriers": {"median_free_path_nm": 5.8, "median_speed_km_per_s": 2.5, "median_lifetime_ps": 3.3, "percent_of_heat_capacity_that_carries_half_the_heat": 3.3}, "heat_carriers_along_the_best_direction": {"median_speed_km_per_s": 2.0, "median_lifetime_ps": 2.7, "percent_of_heat_capacity_that_carries_half_the_heat": 2.5}, "heat_carriers_along_the_worst_direction": {"median_speed_km_per_s": 1.7, "median_lifetime_ps": 12, "percent_of_heat_capacity_that_carries_half_the_heat": 0.19}, "frequency_below_which_heat_is_carried_cm-1": {"50%": 62, "90%": 374}, "percent_of_heat_by_frequency_cm-1": {"0 to 50": 41, "50 to 100": 24, "100 to 150": 6, "150 to 200": 2, "200 to 250": 0, "250 to 300": 1, "300 to 350": 10, "350 to 400": 9, "400 to 450": 4, "over 450": 3}, "percent_of_heat_by_branch": {"1": 15, "2": 19, "3": 21, "4": 3, "5": 5, "6": 2, "7 to 24": 35}, "modes_that_carry_the_most_heat": [{"branch": 3, "at": "q = (1/13, 0, 0)", "equivalent_wavevectors": 4, "frequency_cm-1": 30, "speed_km_per_s": 4.5, "lifetime_ps": 37, "percent_of_heat": 6.5}, {"branch": 3, "at": "q = (1/13, 0, 1/7)", "equivalent_wavevectors": 8, "frequency_cm-1": 36, "speed_km_per_s": 4.2, "lifetime_ps": 14, "percent_of_heat": 3.5}, {"branch": 2, "at": "q = (1/13, 1/13, 0)", "equivalent_wavevectors": 4, "frequency_cm-1": 25, "speed_km_per_s": 2.7, "lifetime_ps": 59, "percent_of_heat": 3.0}, {"branch": 2, "at": "q = (1/13, 1/13, 1/7)", "equivalent_wavevectors": 8, "frequency_cm-1": 28, "speed_km_per_s": 2.6, "lifetime_ps": 25, "percent_of_heat": 2.1}, {"branch": 3, "at": "q = (0, 0, 1/7)", "equivalent_wavevectors": 2, "frequency_cm-1": 19, "speed_km_per_s": 3.5, "lifetime_ps": 50, "percent_of_heat": 1.9}, {"branch": 1, "at": "q = (1/13, 0, 1/7)", "equivalent_wavevectors": 8, "frequency_cm-1": 16, "speed_km_per_s": 2.0, "lifetime_ps": 27, "percent_of_heat": 1.5}, {"branch": 2, "at": "q = (1/13, 0, 0)", "equivalent_wavevectors": 4, "frequency_cm-1": 17, "speed_km_per_s": 2.6, "lifetime_ps": 23, "percent_of_heat": 1.4}, {"branch": 2, "at": "q = (1/13, 0, 1/7)", "equivalent_wavevectors": 8, "frequency_cm-1": 21, "speed_km_per_s": 2.5, "lifetime_ps": 16, "percent_of_heat": 1.3}], "heat_capacity_weighted_anharmonic_linewidth_percent_of_frequency": 6.3, "that_linewidth_without_four_phonon_scattering_percent": 3.6, "cubic_forces_at_classical_thermal_displacements_percent_of_harmonic": 25, "four_phonon_percent_of_heat_carrying_phonons_scattering": 19, "tunnelling_percent_of_conductivity": 6}, "structure": {"cell": {"a": 4.04, "c": 9.112}, "sites": [["La", "2g", 0, 0.5, 0.364], ["Cu", "1a", 0, 0, 0], ["Zn", "1b", 0.5, 0.5, 0], ["As", "2g", 0, 0.5, 0.8365], ["O", "1c", 0.5, 0.5, 0.5], ["O", "1d", 0, 0, 0.5]], "relaxed_in": "r²SCAN", "starting_structure": "a calculated one from the Open Quantum Materials Database"}, "ground_state": {"method": "r²SCAN", "program": "dft", "energy_above_hull_meV_per_atom": 11, "magnetic_order": "none"}, "notes_on_the_results": {"notes": ["The conductivity would be 30% higher without four-phonon scattering, and 3% lower in the relaxation-time approximation.", "Our own correction for the longest sound waves, which phono3py's mesh samples poorly, gives 9% of the conductivity.", "The grains' walls are taken to scatter every phonon. The conductivity in grains includes 0.14 W/(m K) of tunnelling, which was calculated again with the walls' scattering added to the modes' widths. The values by axis within one grain include tunnelling.", "Tunnelling isn't calculated again for the mean values without four-phonon scattering and with one isotope of each element, but is held at 0.14 W/(m K).", "By the fitted force constants, the lowest optical mode at Γ is 65 cm⁻¹, moving the atoms mostly perpendicular to c, with 43% of its kinetic energy on La, 23% on Cu, 18% on As and 14% on Zn; and the lowest mode of the waves that double the cell, at Z, is 39 cm⁻¹, moving the atoms mostly perpendicular to c, with 83% of its kinetic energy on La. Under 40 cm⁻¹ the fit can be off by tens of cm⁻¹, and can hide a weak instability. A mode can be low because its atoms are heavy, so these shares needn't show which atom is held most loosely.", "At 600 K its phonons are strongly damped. Heat then also shifts their frequencies, which is left out, and can change the value by a third or more.", "A separate calculation of its harmonic spectrum, by frozen waves, found no imaginary mode at its own wavevectors."]}, "run_times": {"this_property": ["Drawing of randomly displaced supercells: 1 s on 4 vCPUs (AMD EPYC).", "r²SCAN single point, 144 runs: from 11 s (24 atoms, 36 k-points) to 54 s (40 atoms, 4×4×4 k-mesh) on 16 vCPUs (AMD EPYC), summing to 57 min.", "phono3py and FourPhonon, phonon Boltzmann transport with three-phonon scattering and randomly sampled four-phonon processes, after a fit of force constants to given forces (8 atoms, 1,183 three-phonon q-points): 2.0 min on 16 vCPUs (Intel Xeon).", "Together these used 16 vCPU-hours."]}}